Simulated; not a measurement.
{"formula": "Bi", "space_group": "Pm-3m", "property": "relaxed structure and formation energy", "method": {"name": "r²SCAN+rVV10", "program": "dft", "known_error": "On elements in our tests, it missed measured volumes by 1.5% on average. Its competing phases and elements may have used any of our builds. Put on one zero, their energies agreed within 0.13 meV per atom in nine of ten, but about one magnetic run in fifty ended in another state."}, "notes": ["The values with spin–orbit coupling rest on a further run, with no atom moved. All the others leave it out.", "The hull is built from a list of measured and predicted phases of these elements, in the same method. Most of those were relaxed by a learned potential and then loosely by DFT, which in a few left the potential's cell as it was.", "Without spin–orbit coupling, which lowers free atoms of Tl, Pb, Bi and Po, the cohesive energy is too high.", "The states at the Fermi level are averaged over about 0.1 eV.", "The formation energy is relative to rhombohedral Bi."], "structure": {"cell": {"a": 3.233}, "sites": [["Bi", "1a", 0, 0, 0]], "relaxed_in": "r²SCAN+rVV10", "before_relaxation": {"source": "a calculated one from the Alexandria database", "space_group": "P4/nmm", "origin_choice": 2, "cell": {"a": 4.61, "c": 3.284}, "sites": [["Bi", "2c", 0.25, 0.25, 0.0535]]}}, "values": {"formation_energy_eV_per_atom": 0.052, "energy_above_hull_meV_per_atom": 53, "cohesive_energy_eV_per_atom": 2.49, "band_gap_eV": 0.0, "states_at_fermi_level_per_eV_per_atom": 0.52, "unenhanced_sommerfeld_coefficient_mJ_per_K2_per_mol_of_atoms": 1.24, "density_g_per_cm3": 10.27, "volume_Å3_per_atom": 33.81, "magnetic_order": "none", "formation_energy_with_spin_orbit_eV_per_atom": 0.062, "band_gap_with_spin_orbit_eV": 0.0, "states_at_fermi_level_with_spin_orbit_per_eV_per_atom": 0.56, "dimensions_of_bonding": 3, "is_polar": false, "nearest_neighbours_Å": {"Bi–Bi": 3.23}, "neighbours": {"Bi": "6 Bi at 3.23 Å [octahedron]"}}, "measured": ["Measured at 298 K, in space group R-3m: a = 4.546 Å and c = 11.862 Å (Schiferl and Barrett, Journal of Applied Crystallography, 1969; COD 9009658). The relaxed volume is 4.5% smaller. The relaxed crystal is more symmetric than the measured one: its cell's shape differs by strains of up to 4.2%, and its atoms are displaced by up to 0.19 Å. The measured crystal has twice as many atoms in its primitive cell.", "The measured positron lifetime in the perfect crystal is 236 ps, from the mean of published values, for the crystal whose published structure has space group R-3m (assessed by Zhang et al., arXiv:1510.06471, 2015).", "The measured bulk modulus is 34.2 GPa, at 4.2 K, from ultrasonic wave velocities, on a single crystal, for the crystal whose published structure has space group R-3m (assessed by Arnaud et al., arXiv:1602.08959, 2016).", "The measured isotropic shear modulus is 11.9 GPa, at room temperature, on a polycrystal, for the crystal whose published structure has space group R-3m (quoted by Berryman, Journal of the Mechanics and Physics of Solids, 2004).", "The measured isotropic Poisson's ratio is 0.33, at room temperature, for the crystal whose published structure has space group R-3m (quoted by Wikipedia).", "The measured Debye temperature is 120 K, in the low-temperature limit, for the crystal whose published structure has space group R-3m (quoted by KnowledgeDoor's Elements Handbook).", "The measured pressure of the first change of structure is about 2.5 GPa, to monoclinic Bi-II, at room temperature, for the crystal whose published structure has space group R-3m (quoted by Brown et al., Science Advances, 2018).", "The measured melting point is 544 K, for the crystal whose published structure has space group R-3m (quoted by Prakash et al., arXiv:1603.04310, 2016).", "The measured heat capacity is 25.5 J/(K·mol of atoms), at 298 K, from a thermochemical table, for the crystal whose published structure has space group R-3m (quoted by the CRC Handbook of Chemistry and Physics, 2000).", "The measured standard entropy is 56.7 J/(K·mol of atoms), at 298 K, from a thermochemical table, for the crystal whose published structure has space group R-3m (quoted by the CRC Handbook of Chemistry and Physics, 2000).", "The measured linear thermal expansion is 13.1 × 10⁻⁶/K, at 293 K, from the expansions along both axes, on single crystals, for the crystal whose published structure has space group R-3m (assessed by Corruccini and Gniewek, NBS Monograph 29, 1961).", "The measured Grüneisen parameter is about 1, at room temperature, from the thermal expansion, on single crystals, for the crystal whose published structure has space group R-3m (White, Journal of Physics C: Solid State Physics, 1972).", "The measured highest Raman-active phonon that isn't an LO mode is 97 cm⁻¹, by Raman spectroscopy, on a single crystal, for the crystal whose published structure has space group R-3m (Yu et al., arXiv:2311.01321, 2023).", "The measured resistivity is 107 μΩ cm, at 273 K, for the crystal whose published structure has space group R-3m (quoted by Wikipedia).", "The measured superconducting critical temperature is 0.00053 K, by magnetic susceptibility, on a single crystal, for the crystal whose published structure has space group R-3m (Prakash et al., arXiv:1603.04310, 2016).", "The measured work function is 4.34 eV, from the energies of photoelectrons, on a crystalline evaporated film, for the crystal whose published structure has space group R-3m (Apker et al., Physical Review, 1949).", "The measured quadrupole coupling of its Bi atoms is 48.8 MHz, for ²⁰⁹Bi, at 300 K, by nuclear quadrupole resonance, on a polycrystal, for the crystal whose published structure has space group R-3m (quoted by Vianden, in a table of electric field gradients in metals).", "Measured on Bi (R-3m): Sommerfeld coefficient 0.008 mJ/(K²·mol of atoms).", "Measured on Bi (phase not stated): band gap 0.8 eV (monolayer, planar honeycomb bonded to SiC(0001), topologically nontrivial gap).", "Measured on Bi (R-3m): cohesive energy 209.6 kJ/mol (sublimation enthalpy to atoms).", "Measured on Bi (R-3m): cohesive energy 207.1 kJ/mol (sublimation enthalpy at 298 K).", "Measured on Bi (R-3m): cohesive energy 210 kJ/mol (atomization enthalpy at 0 K).", "Measured on Bi (R-3m): density 9.78 g/cm³ (printed as specific gravity).", "Measured on Bi (native bismuth, R-3m): density 9.8 g/cm³.", "Measured on Bi (A7, R-3m): density 9.8 g/cm³ (293 K).", "Measured on Bi (R-3m): volume 34.99 Å³/atom (4 K, diffraction).", "Measured on Bi (R-3m): volume 35.39 Å³/atom (diffraction)."], "notes_on_the_results": {"notes": ["DFT reaches this structure both by itself and after a learned potential has taken the relaxation's first steps. No distortion of lower symmetry was looked for, except any that an order of spins or orbitals brings, so the crystal may be unstable against one.", "The crystal's relaxation began in space group P4/nmm with 2 atoms in the primitive cell, and ended within 0.03 Å of the higher symmetry of space group Pm-3m.", "The crystal lies 53 meV per atom above another structure of this formula, a measured one (COD 9009658) in space group R-3m. That structure has a formation energy of 0.000 eV per atom and 35.3 Å³ per atom, and is listed with 2 atoms in its primitive cell. On its own mesh of k-points, that structure's gap is zero in r²SCAN+rVV10.", "No moments survive from a start with parallel spins."]}, "run_times": {"relaxation_and_ground_state": ["The learned potential PET-MAD, first guess at the structure, which DFT may not use (2 atoms): 10 s on 4 vCPUs (AMD EPYC).", "r²SCAN+rVV10 single point, 3 runs (spin-polarised): from 4 s (1 atom, 256 k-points) to 6 s (2 atoms, 175 k-points) on 4 vCPUs, summing to 16 s.", "r²SCAN+rVV10 relaxation, 4 runs: from 5 s (1 atom, 2,916 k-points, 3 steps) to 9 s (2 atoms, 1,296 k-points, 6 steps) on 4 vCPUs (AMD EPYC), summing to 27 s.", "r²SCAN+rVV10 relaxation (2 atoms, 3,146 k-points, 7 steps): 8 s on 16 vCPUs (AMD EPYC).", "r²SCAN+rVV10 single point with band energies (1 atom, 1,372 k-points, bands at 204 k-points): 4 s on 4 vCPUs (AMD EPYC).", "r²SCAN+rVV10 single point with density of states (1 atom, 4,000 k-points): 9 s on 4 vCPUs (Intel Xeon).", "r²SCAN+rVV10+SOC single point with density of states (1 atom, 4,000 k-points): 9 s on 4 vCPUs (AMD EPYC).", "Together these used 7.1 vCPU-minutes."]}}